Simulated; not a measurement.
{"film": "amorphous In–Hf–Zn oxide (In:Hf:Zn = 3:1:2)", "defect": "one added H", "method": "Plane-wave PAW DFT in our DFT code, at the one k-point (¼, ¼, ¼) and at the film's own fixed lattice. r²SCAN found the structures, with the middle of a smooth cutoff at 330 eV in the searches and then at 540 eV. HSE06, DD-PBE0 and HISS are single points at those structures, at 510 eV. DD-PBE0 has 1/ε∞ = 0.251 of exact exchange, by the film's calculated ε∞, and HISS is a double range-separated hybrid. An even number of electrons was relaxed without spin, and then tested for a lower magnetic state in r²SCAN, but in the hybrids only at saddles with a narrow gap. \"HSE06, relaxed\" is no single point, but has each structure converged again in HSE06. At each charge DFT relaxed starting structures about the site, and for a full shell that stayed there a learned potential proposed more. The lowest form at the site was taken, which needn't be the lowest in the cell. Where hops were searched, it then settled, step by step, into any lower minimum that it reaches with its electrons kept, either over less than 0.2 eV or, if that minimum is no hop away, by a way no higher than its lowest hop. Values are for the settled form unless they say otherwise. H was searched throughout one sphere, of radius 3.5 Å about an O, so its forms lie at different places. At +1 it's a hydroxyl. At −1 it was searched as H⁻ on metal, and separately as a hydroxyl beside two electrons that metals trap within 4.2 Å of the H, and a level takes the lower of those in each method unless it says otherwise. That second search mostly began by drawing two metals together as the O between them made way, or by making room for a lone pair on any Sn, Sb or Ge. It had no learned potential, hops or settling, so how fast its form arises is unknown, and charge 0 wasn't started from it. A formation energy has the Fermi level at the conduction edge, counts O from ½O₂ and H from ½H₂ at rest, and has Kumagai and Oba's correction for a charge's images. A level (q/q′) is the Fermi level at which those charges tie. Levels are counted from the same method's conduction edge in the perfect cell, with its atoms at rest, so a negative one is in the gap and a positive one in the band. A hop moves an O or H by over 1.5 Å to another site, or changes what an H is bonded to. It keeps any trapped electrons at every minimum and saddle on its way, and in r²SCAN has a barrier back of at least 0.15 eV. Its barrier is r²SCAN's highest saddle over the start, with no zero-point energy or correction for images. Where it has several, those within 0.1 eV of that one were tested too, and some lower ones, as where its prefactor is large. Its rate adds the waiting time over any of them that lengthens the wait by a quarter or more in some method. An untested one may still be the slowest. A rate is along that one way, and counts no time in any minimum but the start. A hop's end may fall further. A single hop may be undone, so these aren't the activation energies of diffusion. Rates are from harmonic transition-state theory with quantum modes and no thermal expansion, times Skodje and Truhlar's tunnelling factor for a parabolic barrier. A prefactor is one saddle's rate divided by exp(−barrier/kT), so it includes the zero-point energy, which the barrier leaves out. Every method's rate has r²SCAN's prefactor, in which any other mode within 15 cm⁻¹ of zero counts as 15. A site that has no such form, as one that traps nothing, has no value. A hop is a site's lowest of its sort in r²SCAN, even where the defect would sooner ionise. A site has no value where none of that sort was converged, and may have none where its search suggests a lower one, so those that have one needn't be typical. Nor has it one in a method in which the hop is shallow, with a filled level at its start or a counted saddle over the conduction edge or within 0.3 eV of it. Two sites of a cell that give the same values, as where they lead to one form, count once. Each quantity is over the sites that have it in all the methods shown, and a method that lacks over a fifth of its sites isn't shown. Sites are grouped by the metals about the vacant site, the hydroxyl's O or the hydride, and for a level about the O that was taken out.", "film's_making": "The film is modelled by 6 cubic and periodic cells of 145 atoms, with no surface and no hydrogen of their own. They're fully oxidised (In at +3, Hf at +4, Zn at +2), so no cation dopes them, and they have no carriers. A learned potential cooled each from a melt, at 30 K/ps from 1,900 to 700 K, at no pressure. Its cations began mixed at random, and cells so small can't show whether they would separate. 1 more of this film's cells was dropped for beginning to crystallise. r²SCAN relaxed the cells to zero pressure, though a cube keeps a shear stress, mostly of 1 to 2 GPa, and aged them: it put a vacancy (neutral, and +2) or a proton at each O, or a hydride beside each metal atom, relaxed, undid that and relaxed again, and kept forms that were over 0.04 eV lower with no O–O or metal–metal bond. A wider search can still find lower ones. A sputtered or ALD film isn't made so, and its structure may differ.", "known_errors": {"levels": "A random sample of defects was repeated, across some tens of amorphous oxides of In or Sn with various other cations. At the same structures, 34 r²SCAN levels differed in VASP by 0.03 eV, and 70 formation energies by 0.05 (root mean squares; 2 and 4% of the gap). From each method's conduction edge, 136 levels lay on average 0.53 eV higher in r²SCAN than in the RPA with G₀W₀'s edge, and 0.38 higher in HSE06 (20 and 14% of G₀W₀'s gap). DD-PBE0's and HISS's differed from the RPA's by 2 and 4% of it (root mean squares), though their gaps are 19 and 23% wider. None of those was a one-electron level, or that of a hydroxyl's own search. At 16 sites in ten oxides with other cations than In, Ga and Zn, about 50% more starts were added to r²SCAN's search for a hydroxyl at −1. Fourteen kept their energy within 0.05 eV. One came out 0.09 eV higher, and one 0.74 lower, which lowers its level by about a third of r²SCAN's gap. The following tests are of the same methods in amorphous In–Ga–Zn oxides. At 34 sites r²SCAN's search was repeated with twice the effort and another seed. Of their 60 forms, 49 kept their energy within 0.05 eV. Seven came out lower, by up to 0.4 eV (about 30% of r²SCAN's gap), and four higher, by up to 0.75. Forms in five compositions were relaxed again in cells eight times as large, in r²SCAN at the lower cutoff and with no new search. Some bare vacancies then gave their electrons to the band, and fell by 0.4 to 1.5 eV (30% of r²SCAN's gap or more), so the small cell can hold forms that a film wouldn't. They were all three neutral ones whose filled level lay within 0.3 eV of the conduction edge, three of 13 from there to 0.7, and seven of nine at +1 within 0.6, but none of 13 deeper forms. With electrons kept at the defect, 39 levels moved by 0.05 eV (root mean square; 4% of that gap), and 81 formation energies by 0.06, but 20 others, in which more than five atoms move over 0.5 Å, by 0.18 (15%). Those tests were made before the hydroxyl was searched at −1. With about twice the starts its energy stayed within 0.05 eV at 17 of 24 sites, fell at six, by up to 0.3 eV (about 25% of r²SCAN's gap), and rose at one, by 0.4. A site then also starts from the whole cell's other minima, which lowered about one in eight, by a median of 0.3 eV and up to 1.2. Others may be missed by as much. In cells eight times as large, 20 forms with two electrons trapped beside one H were relaxed again too. Five of the nine whose filled level lay over r²SCAN's conduction edge or within 0.3 eV of it gave them to the band, but none of 11 deeper ones. With their electrons kept, their levels moved by 0.05 eV (root mean square; 3% of r²SCAN's gap). With the hydroxyl, 13 r²SCAN levels differed in VASP by 0.02 eV (2% of the gap), and 11 lay on average 0.57 eV over the RPA's, HSE06's 0.36 over, DD-PBE0's 0.04 under and HISS's 0.06 over (19, 12, 1 and 2% of G₀W₀'s gap). The correction for images puts its whole charge at the H, which by a model of two point charges lowers its level by about 0.02 eV.", "hops": "A random sample of defects was repeated, across some tens of amorphous oxides of In or Sn with various other cations. At the same structures, 55 r²SCAN barriers differed in VASP by 0.04 eV (root mean square; 5% of their mean). Against the RPA at the same structures, 227 barriers differed by 14% of their mean in r²SCAN, 8% in HSE06, 7% in DD-PBE0 and 18% in HISS (root mean squares). On average r²SCAN's were 7% lower, and HISS's 7% higher. The following tests are of the same methods in amorphous In–Ga–Zn oxides, and not in this film. At 34 sites r²SCAN's search was repeated with twice the effort and another seed. Of their 50 lowest barriers, 37 stayed within 0.05 eV. The rest moved by a median of 24%, and three several-fold, mostly as the defect began in another form. At the full cutoff and with opposite finite differences, 12 hops' r²SCAN prefactors moved by 0.08 of a decade (root mean square; 20%), but the harmonic approximation itself wasn't tested. Converged again in cells eight times as large, in r²SCAN at the lower cutoff, 61 barriers moved by 0.10 eV (root mean square; 12% of their mean), and most where the defect rearranges the film widely. Nine more had saddles whose filled level lay over r²SCAN's conduction edge or within 0.3 eV of it, and at least four of those ionised. Even with their electrons kept at the defect, the nine fell by 25% on average (17% in HSE06 at those structures), and two by over 75%. "}, "lab_check": {"levels": "Nothing that this method gives for defects in this film has been checked against measurements. Against six measured amorphous oxides with Sn or Mg, HSE06's gaps were on average 31% too narrow, and HISS's and DD-PBE0's 12 and 15% off (root mean squares). What follows is of the same method in oxides of In, Ga and Zn alone. We found no measured thermodynamic level or formation energy of this defect in an amorphous film, so those and their trends with composition are unchecked. r²SCAN and HSE06 make H a shallow donor in crystalline ZnO, In₂O₃ and β-Ga₂O₃, as H or muonium is observed to be, while DD-PBE0 and HISS put its (+1/−1) level 0.3 eV under β-Ga₂O₃'s conduction edge. In dense amorphous InGaZnO₄ each method makes the lowest H⁺ stabler than the lowest H⁻ up to the conduction edge, in all eight cells, and in HSE06 no neutral atom was stable at any of 58 sites, as measured carriers and muons imply. A hydroxyl beside two trapped electrons, which was searched after that check, is stabler than the cell's lowest H⁺ at the edge in one of them in DD-PBE0 and HISS, and in none in r²SCAN or HSE06. With no bar set, H⁻'s filled level there (at the 50 or so sites where it stood out from the valence band) was on average 27% shallower in HSE06 than a measured state that grows with H but may be OH's, and 3 to 6% deeper in HISS and DD-PBE0. Five of hydrogen's harmonic wavenumbers in crystalline ZnO and In₂O₃ were 5.3% from measured ones in r²SCAN (root mean square, with the stretches' anharmonicity taken out), which just misses our bar of 5%. HSE06's gap of amorphous InGaZnO₄ is 21% under measured ones, and DD-PBE0's and HISS's are 8 to 9% over.", "hops": "Nothing that this method gives for defects in this film has been checked against measurements. Against six measured amorphous oxides with Sn or Mg, HSE06's gaps were on average 31% too narrow, and HISS's and DD-PBE0's 12 and 15% off (root mean squares). What follows is of the same method in oxides of In, Ga and Zn alone. We found no measurement of single hops in a film, or of H⁻'s, so only H⁺'s long-range diffusion was tested. For H⁺ in crystalline In₂O₃, HSE06's diffusivity at 450 °C was 6 times the measured one, within our bar of 30 times, but its activation energy was 44% (0.21 eV) too high, which misses our bar of 25%. In amorphous InGaZnO₄, HSE06's diffusivity (a geometric mean of eight cells) was off from four measured ones by a factor of 12 (from the logarithms' root mean square), within the bar of 30, being about 12 times too low at 100 °C and 19 times too high at 400. Its activation energy was 54% (0.44 eV) over the slope through those four, which misses the bar of 25%, and the other methods' were 46 to 68% over. The search was widened after the first comparison, in which HSE06 had a factor of 14 and 61%. The four are from one study, by way of a later paper's figure, of films rich in H whose ratio we took to be 1:1:1, and don't lie on one line: deuterium's slope up to 200 °C is 0.89 eV, and H's from 300 °C is 1.29. In crystalline ZnO, where we set no bar as measured slopes disagree, HSE06's diffusivity at 300 °C was about 85 times two measured ones, which traps may lower. Models of films' anneals and transistors' drift that were built on like calculations have missed their tests against measurements."}, "density_g/cm³": 7.16, "sites": "18 in 6 cells, each chosen at random, apart from its cell's others", "of_which_are_in_a_lower_form_of_their_cell,_to_which_the_defect_led,_and_needn't_be_typical": 1, "mean_gap_eV": {"r²SCAN": 1.47, "HSE06": 2.5, "DD-PBE0": 3.21, "HISS": 3.38, "HSE06, relaxed": 2.56}, "sites_that_trap_no_further_electrons_in_r²SCAN,_which_alone_searched_them": 0, "other_sites_by_their_stable_charge_at_the_conduction_edge,_before_any_hop": {"r²SCAN": {"+1": 18}, "HSE06": {"+1": 18}, "DD-PBE0": {"+1": 13, "−1": 5}, "HISS": {"+1": 13, "−1": 5}, "HSE06, relaxed": {"+1": 18}}, "sites_whose_lowest_way_out_found_in_r²SCAN_is_to_ionise,_by_charge": {"−1": 1}, "the level (+1/−1) from the conduction edge, in eV": {"sites": 18, "mean": {"r²SCAN": 0.59, "HSE06": 0.41, "DD-PBE0": 0.09, "HISS": 0.1, "HSE06, relaxed": 0.38}, "standard_deviation": {"r²SCAN": 0.16, "HSE06": 0.2, "DD-PBE0": 0.2, "HISS": 0.25, "HSE06, relaxed": 0.2}, "least": {"r²SCAN": 0.31, "HSE06": 0.08, "DD-PBE0": -0.24, "HISS": -0.3, "HSE06, relaxed": 0.05}, "most": {"r²SCAN": 0.88, "HSE06": 0.73, "DD-PBE0": 0.42, "HSE06, relaxed": 0.69}, "note": "At 4 of those 18 sites it rests on a form that is shallow in r²SCAN, with a filled level over the conduction edge or within 0.3 eV of it, and half or more of such forms ionised in a larger cell of an In–Ga–Zn oxide."}, "the level (+1/−1) from the conduction edge once each charge has made the most downhill of its lowest few hops, if any, in eV": {"sites": 18, "mean": {"r²SCAN": 0.6, "HSE06": 0.42, "DD-PBE0": 0.1, "HISS": 0.1, "HSE06, relaxed": 0.38}, "standard_deviation": {"r²SCAN": 0.15, "HSE06": 0.19, "DD-PBE0": 0.19, "HISS": 0.24, "HSE06, relaxed": 0.19}, "least": {"r²SCAN": 0.43, "HSE06": 0.16, "DD-PBE0": -0.16, "HISS": -0.28, "HSE06, relaxed": 0.13}, "most": {"r²SCAN": 0.88, "HSE06": 0.73, "DD-PBE0": 0.42, "HSE06, relaxed": 0.69}, "note": "At 4 of those 18 sites it rests on a form that is shallow in r²SCAN, with a filled level over the conduction edge or within 0.3 eV of it, and half or more of such forms ionised in a larger cell of an In–Ga–Zn oxide."}, "the formation energy at charge +1, in eV": {"sites": 18, "mean": {"r²SCAN": -0.64, "HSE06": -0.48, "DD-PBE0": -0.17, "HISS": -0.16, "HSE06, relaxed": -0.45}, "standard_deviation": {"r²SCAN": 0.27, "HSE06": 0.27, "DD-PBE0": 0.27, "HISS": 0.3, "HSE06, relaxed": 0.27}, "least": {"r²SCAN": -1.37, "HSE06": -1.3, "DD-PBE0": -0.99, "HISS": -1.1, "HSE06, relaxed": -1.28}, "most": {"r²SCAN": -0.3, "HSE06": -0.18, "DD-PBE0": 0.14, "HISS": 0.22, "HSE06, relaxed": -0.15}, "HSE06's_mean_by_the_metals": {"In2Hf": "-0.36 at 3 sites", "InZn2": "-0.45 at 3 sites"}}, "the formation energy at charge −1, in eV": {"sites": 18, "mean": {"r²SCAN": 0.55, "HSE06": 0.34, "DD-PBE0": 0.02, "HISS": 0.04, "HSE06, relaxed": 0.3}, "standard_deviation": {"r²SCAN": 0.29, "HSE06": 0.36, "DD-PBE0": 0.36, "HISS": 0.41, "HSE06, relaxed": 0.35}, "least": {"r²SCAN": 0.12, "HSE06": -0.25, "DD-PBE0": -0.57, "HISS": -0.7, "HSE06, relaxed": -0.25}, "most": {"r²SCAN": 1.04, "HSE06": 0.9, "DD-PBE0": 0.57, "HISS": 0.61, "HSE06, relaxed": 0.86}, "note": "At 4 of those 18 sites it rests on a form that is shallow in r²SCAN, with a filled level over the conduction edge or within 0.3 eV of it, and half or more of such forms ionised in a larger cell of an In–Ga–Zn oxide."}, "the highest filled Kohn–Sham level with over 8% on H, where that is near or over the valence edge, at charge −1, from the conduction edge, in eV": {"sites": 16, "mean": {"HISS": -3.12}, "standard_deviation": {"HISS": 0.23}, "least": {"HISS": -3.48}, "most": {"HISS": -2.71}, "note": "It leaves out any site whose level is buried in the valence band in one of these methods, and so may be too shallow."}, "the trapped electrons' Kohn–Sham level, where it's the highest filled one, at charge −1, from the conduction edge, in eV": {"sites": 17, "mean": {"HSE06": -1.09, "DD-PBE0": -1.77, "HISS": -1.57, "HSE06, relaxed": -1.17}, "standard_deviation": {"r²SCAN": 0.34, "HSE06": 0.41, "DD-PBE0": 0.42, "HISS": 0.48, "HSE06, relaxed": 0.35}, "least": {"r²SCAN": -1.12, "HSE06": -1.77, "DD-PBE0": -2.46, "HISS": -2.37, "HSE06, relaxed": -1.81}, "most": {"r²SCAN": 0.1, "HSE06": -0.27, "DD-PBE0": -0.91, "HISS": -0.52, "HSE06, relaxed": -0.46}, "note": "It leaves out any site whose level is buried in the valence band in one of these methods, and so may be too shallow. At 4 of those 17 sites it rests on a form that is shallow in r²SCAN, with a filled level over the conduction edge or within 0.3 eV of it, and half or more of such forms ionised in a larger cell of an In–Ga–Zn oxide."}, "the level (+1/−1) from the conduction edge with H⁻ alone at −1, in eV": {"sites": 18, "mean": {"r²SCAN": 0.74, "HSE06": 0.6, "DD-PBE0": 0.27, "HISS": 0.24, "HSE06, relaxed": 0.56}, "standard_deviation": {"r²SCAN": 0.18, "HSE06": 0.19, "DD-PBE0": 0.19, "HISS": 0.23, "HSE06, relaxed": 0.19}, "least": {"r²SCAN": 0.31, "HSE06": 0.12, "DD-PBE0": -0.2, "HISS": -0.3, "HSE06, relaxed": 0.1}, "most": {"r²SCAN": 1.08, "HSE06": 0.92, "DD-PBE0": 0.61, "HISS": 0.55, "HSE06, relaxed": 0.89}}, "the formation energy at charge −1 with H⁻ alone, in eV": {"sites": 17, "mean": {"r²SCAN": 0.83, "HSE06": 0.69, "DD-PBE0": 0.36, "HISS": 0.31, "HSE06, relaxed": 0.66}, "standard_deviation": {"r²SCAN": 0.32, "HSE06": 0.34, "DD-PBE0": 0.34, "HISS": 0.4, "HSE06, relaxed": 0.34}, "least": {"r²SCAN": 0.31, "HSE06": 0.04, "DD-PBE0": -0.29, "HISS": -0.46, "HSE06, relaxed": 0.02}, "most": {"r²SCAN": 1.23, "HSE06": 1.14, "DD-PBE0": 0.81, "HISS": 0.88, "HSE06, relaxed": 1.11}, "HSE06's_mean_by_the_metals": {"In2": "0.56 at 5 sites", "InZn": "0.60 at 3 sites", "Zn2": "0.62 at 3 sites"}}, "the energy at charge −1 of the hydroxyl beside trapped electrons, over H⁻'s, in eV": {"sites": 18, "mean": {"r²SCAN": -0.29, "HSE06": -0.37, "DD-PBE0": -0.36, "HISS": -0.23, "HSE06, relaxed": -0.37}, "standard_deviation": {"r²SCAN": 0.28, "HSE06": 0.33, "DD-PBE0": 0.33, "HISS": 0.46, "HSE06, relaxed": 0.32}, "least": {"r²SCAN": -0.86, "HSE06": -1.06, "DD-PBE0": -1.06, "HISS": -1.35, "HSE06, relaxed": -1.05}, "most": {"r²SCAN": 0.12, "HSE06": 0.0, "DD-PBE0": 0.01, "HISS": 0.3, "HSE06, relaxed": 0.02}, "note": "At 4 of those 18 sites it rests on a form that is shallow in r²SCAN, with a filled level over the conduction edge or within 0.3 eV of it, and half or more of such forms ionised in a larger cell of an In–Ga–Zn oxide."}, "the barrier of the lowest hop found at charge +1 (the proton moves to another O), in eV": {"sites": 18, "mean": {"r²SCAN": 0.63, "HSE06": 0.64, "DD-PBE0": 0.65, "HISS": 0.7, "HSE06, relaxed": 0.65}, "standard_deviation": {"r²SCAN": 0.21, "HSE06": 0.21, "DD-PBE0": 0.21, "HISS": 0.22, "HSE06, relaxed": 0.21}, "least": {"r²SCAN": 0.22, "HSE06": 0.24, "DD-PBE0": 0.25, "HISS": 0.27, "HSE06, relaxed": 0.25}, "most": {"r²SCAN": 0.96, "HSE06": 0.93, "DD-PBE0": 0.93, "HISS": 1.02, "HSE06, relaxed": 0.93}, "HSE06's_mean_by_the_metals": {"In2Hf": "0.73 at 3 sites", "InZn2": "0.71 at 3 sites"}}, "log10 of the rate per second of the lowest hop found at charge +1 (the proton moves to another O), at 100 °C": {"sites": 18, "mean": {"r²SCAN": 5.6, "HSE06": 5.5, "DD-PBE0": 5.5, "HISS": 4.9, "HSE06, relaxed": 5.5}, "standard_deviation": {"r²SCAN": 2.9, "HSE06": 2.7, "DD-PBE0": 2.8, "HISS": 2.9, "HSE06, relaxed": 2.7}}, "log10 of the rate per second of the lowest hop found at charge +1 (the proton moves to another O), at 250 °C": {"sites": 18, "mean": {"r²SCAN": 7.7, "HSE06": 7.6, "DD-PBE0": 7.6, "HISS": 7.2, "HSE06, relaxed": 7.6}, "standard_deviation": {"r²SCAN": 2.0, "HSE06": 1.9, "DD-PBE0": 1.9, "HISS": 2.1, "HSE06, relaxed": 1.9}}, "log10 of the rate per second of the lowest hop found at charge +1 (the proton moves to another O), at 400 °C": {"sites": 18, "mean": {"r²SCAN": 8.8, "HSE06": 8.8, "DD-PBE0": 8.8, "HISS": 8.5, "HSE06, relaxed": 8.8}, "standard_deviation": {"r²SCAN": 1.6, "HSE06": 1.5, "DD-PBE0": 1.5, "HISS": 1.6, "HSE06, relaxed": 1.5}, "note": "At 1 of the 18 sites the hop is too fast for the theory in some method, and the mean takes its formula's rate all the same, up to kT/h."}, "the barrier of the lowest hop found at charge −1 (H moves among the metals), in eV": {"sites": 16, "mean": {"r²SCAN": 0.95, "HSE06": 0.96, "DD-PBE0": 0.96, "HISS": 1.0, "HSE06, relaxed": 0.95}, "standard_deviation": {"r²SCAN": 0.3, "HSE06": 0.3, "DD-PBE0": 0.3, "HISS": 0.36, "HSE06, relaxed": 0.3}, "least": {"HSE06": 0.52, "DD-PBE0": 0.52, "HISS": 0.46, "HSE06, relaxed": 0.52}, "most": {"r²SCAN": 1.52, "HSE06": 1.5, "DD-PBE0": 1.51, "HISS": 1.63, "HSE06, relaxed": 1.52}, "HSE06's_mean_by_the_metals": {"In2": "0.97 at 5 sites", "InZn": "1.11 at 3 sites"}, "note": "In r²SCAN the defect would probably ionise first at 1 of them."}, "log10 of the rate per second of the lowest hop found at charge −1 (H moves among the metals), at 100 °C": {"sites": 17, "mean": {"r²SCAN": 0.5, "HSE06": 0.4, "DD-PBE0": 0.4, "HISS": -0.3, "HSE06, relaxed": 0.4}, "standard_deviation": {"r²SCAN": 4.0, "HSE06": 3.9, "DD-PBE0": 3.9, "HISS": 4.5, "HSE06, relaxed": 3.9}}, "log10 of the rate per second of the lowest hop found at charge −1 (H moves among the metals), at 250 °C": {"sites": 17, "mean": {"r²SCAN": 4.1, "HSE06": 4.0, "DD-PBE0": 4.0, "HISS": 3.5, "HSE06, relaxed": 4.0}, "standard_deviation": {"r²SCAN": 2.9, "HSE06": 2.8, "DD-PBE0": 2.8, "HISS": 3.2, "HSE06, relaxed": 2.8}}, "log10 of the rate per second of the lowest hop found at charge −1 (H moves among the metals), at 400 °C": {"sites": 17, "mean": {"r²SCAN": 6.0, "HSE06": 6.0, "DD-PBE0": 6.0, "HISS": 5.6, "HSE06, relaxed": 6.0}, "standard_deviation": {"r²SCAN": 2.3, "HSE06": 2.2, "DD-PBE0": 2.2, "HISS": 2.5, "HSE06, relaxed": 2.2}}, "the barrier of the lowest hop found at charge −1 (from H on metal to a hydroxyl), in eV": {"sites": 11, "mean": {"r²SCAN": 0.99, "HSE06": 1.02, "DD-PBE0": 1.04, "HISS": 1.22, "HSE06, relaxed": 1.03}, "standard_deviation": {"r²SCAN": 0.39, "HSE06": 0.39, "DD-PBE0": 0.4, "HISS": 0.4, "HSE06, relaxed": 0.39}, "least": {"r²SCAN": 0.44, "HSE06": 0.45, "DD-PBE0": 0.46, "HISS": 0.62, "HSE06, relaxed": 0.47}, "most": {"r²SCAN": 1.62, "HSE06": 1.75, "DD-PBE0": 1.76, "HISS": 1.97, "HSE06, relaxed": 1.75}, "HSE06's_mean_by_the_metals": {"In2": "1.00 at 3 sites", "InZn": "0.81 at 3 sites"}, "note": "In r²SCAN the defect would probably ionise first at 1 of them."}, "log10 of the rate per second of the lowest hop found at charge −1 (from H on metal to a hydroxyl), at 100 °C": {"sites": 11, "mean": {"r²SCAN": 1.0, "HSE06": 0.5, "DD-PBE0": 0.4, "HISS": -2.1, "HSE06, relaxed": 0.5}, "standard_deviation": {"r²SCAN": 5.5, "HSE06": 5.6, "DD-PBE0": 5.6, "HISS": 5.6, "HSE06, relaxed": 5.6}}, "log10 of the rate per second of the lowest hop found at charge −1 (from H on metal to a hydroxyl), at 250 °C": {"sites": 11, "mean": {"r²SCAN": 4.5, "HSE06": 4.1, "DD-PBE0": 4.0, "HISS": 2.3, "HSE06, relaxed": 4.1}, "standard_deviation": {"r²SCAN": 3.9, "HSE06": 4.0, "DD-PBE0": 4.0, "HISS": 4.0, "HSE06, relaxed": 4.0}}, "log10 of the rate per second of the lowest hop found at charge −1 (from H on metal to a hydroxyl), at 400 °C": {"sites": 11, "mean": {"r²SCAN": 6.4, "HSE06": 6.2, "DD-PBE0": 6.1, "HISS": 4.8, "HSE06, relaxed": 6.2}, "standard_deviation": {"r²SCAN": 3.1, "HSE06": 3.1, "DD-PBE0": 3.2, "HISS": 3.2, "HSE06, relaxed": 3.1}}}